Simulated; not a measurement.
{"formula": "Na3In3HfS8", "space_group": "R-3m", "property": "effective masses", "method": {"name": "r²SCAN without spin–orbit coupling or phonons, as the bare bands' conductivity masses, averaged over each edge's carriers at 300 K", "program": "The DFT code and BoltzTraP2 26.3.1", "known_error": "In our tests against HSE06 with spin–orbit coupling, r²SCAN's mean masses were 8% off for the electrons of 12 semiconductors and 13% off for the holes of nine, which were mostly too light."}, "notes": ["A carrier's mass is the harmonic mean over directions.", "The distance to the next band is the least at one k-point, among the states within 0.1 eV of the edge.", "Coordinates of k are in the reciprocal axes of the conventional cell.", "The remaining notes are on the crystal's structure and ground state.", "The gap in r²SCAN is typically 20 to 30% too narrow, by our tests."], "caution": "Some of these results are doubtful; see the notes after them.", "structure": {"cell": {"a": 7.567, "c": 20.177}, "sites": [["Na", "9d", 0.5, 0, 0.5], ["In", "9e", 0.5, 0, 0], ["Hf", "3a", 0, 0, 0], ["S", "6c", 0, 0, 0.2621], ["S", "18h", 0.1618, 0.8382, 0.0723]], "relaxed_in": "r²SCAN", "starting_structure": "a calculated one from the Alexandria database"}, "values": {"electron_mass_mₑ": 0.55, "electron_masses_by_direction_mₑ": {"in the ab plane": 0.4, "along c": 2.2}, "electron_density_of_states_mass_mₑ": 1.1, "effective_density_of_conduction_states_at_300_K_per_cm3": 2.7e+19, "conduction_bottom_at": "Γ", "distance_to_the_next_conduction_band_eV": 0.0, "hole_mass_mₑ": 1.1, "hole_masses_by_direction_mₑ": {"in the ab plane": 0.77, "along c": 8.3}, "hole_density_of_states_mass_mₑ": 6.9, "effective_density_of_valence_states_at_300_K_per_cm3": 4.6e+20, "valence_top_at": "near k = (0.32, 0, 0.47)", "distance_to_the_next_valence_band_eV": 0.0}, "ground_state": {"method": "r²SCAN", "program": "dft", "energy_above_hull_meV_per_atom": 19, "magnetic_order": "none"}, "notes_on_the_results": {"notes": ["Two bands meet at the conduction bottom, to within 5 meV.", "HSE06 puts the valence top at zone-boundary point k = (0.5, 0, 0.5), so the holes' masses may differ from these."]}, "run_times": {"this_property": ["r²SCAN single point with band energies, 2 runs (15 atoms, 3×3×3 k-mesh): 8 s (bands at 1 k-point) and 14 s (bands at 28 k-points) on 4 vCPUs (Intel Xeon).", "r²SCAN single point with band energies, 5 runs (15 atoms, 3×3×3 k-mesh): from 10 s (bands at 63 k-points) to 30 s (bands at 320 k-points) on 16 vCPUs, summing to 86 s.", "BoltzTraP2, band interpolation and Boltzmann transport (15 atoms, 9 bands, 485 irreducible k-points): 18 s on 4 vCPUs (AMD EPYC).", "Together these used 26 vCPU-minutes."]}}